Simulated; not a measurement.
{"formula": "Cs2ZnMnCl6", "space_group": "Fm-3m", "property": "effective masses", "method": {"name": "r²SCAN+U+rVV10 without spin–orbit coupling or phonons, as the bare bands' conductivity masses, averaged over each edge's carriers at 300 K", "program": "The DFT code and BoltzTraP2 26.3.1", "known_error": "We have no test on magnets, whose masses depend strongly on the functional and the U."}, "notes": ["The distance to the next band is the least at one k-point, among the states within 0.1 eV of the edge.", "The masses are averaged over magnetic domains.", "The moments are held in their order, which a real crystal may have lost at 300 K. Another order, even of nearly the same energy, can halve or double a heavy mass.", "These masses can depend strongly on the U, and with the same U two codes differed by a quarter in one of our tests. Real carriers in such a crystal may hop as small polarons, which are left out.", "The remaining notes are on the crystal's structure and ground state.", "In our tests on five chlorides and bromides, the gap in r²SCAN with a U was up to 1.5 eV too narrow.", "r²SCAN+U+rVV10 can choose the wrong magnetic order, or give one to a crystal that really has none."], "values": {"electron_mass_mₑ": 0.34, "electron_density_of_states_mass_mₑ": 0.34, "effective_density_of_conduction_states_at_300_K_per_cm3": 4.9e+18, "distance_to_the_next_conduction_band_of_its_spin_eV": 1.25, "hole_mass_mₑ": 0.77, "hole_density_of_states_mass_mₑ": 1.7, "effective_density_of_valence_states_at_300_K_per_cm3": 5.4e+19, "distance_to_the_next_valence_band_of_its_spin_eV": 0.49}, "structure": {"cell": {"a": 10.056}, "sites": [["Cs", "8c", 0.25, 0.25, 0.25], ["Zn", "4a", 0, 0, 0], ["Mn", "4b", 0.5, 0.5, 0.5], ["Cl", "24e", 0.2466, 0, 0]], "relaxed_in": "r²SCAN+U+rVV10 (U = 1.7 eV on Mn)", "starting_structure": "a calculated one from the Alexandria database"}, "ground_state": {"method": "r²SCAN+U+rVV10", "program": "dft", "energy_above_hull_meV_per_atom": 28, "magnetic_order": "antiferromagnetic"}, "notes_on_the_results": {"notes": ["The magnetic cell is twice as large as the crystal's primitive cell. That folds the bands, so the next band can be the same one, brought from another wavevector.", "The remaining notes are on the crystal's structure and ground state.", "The crystal's relaxation began in space group I4/mmm with 10 atoms in the primitive cell, and ended within 0.03 Å of the higher symmetry of space group Fm-3m."]}, "run_times": {"this_property": ["r²SCAN+U+rVV10 single point with band energies, 7 runs (20 atoms, 72 k-points, spin-polarised): from 13 s (bands at 1 k-point) to 2.2 min (bands at 320 k-points) on 16 vCPUs, summing to 6.7 min.", "BoltzTraP2, band interpolation and Boltzmann transport (20 atoms, 4 bands, 289 irreducible k-points): 6 s on 4 vCPUs (Intel Xeon).", "Together these used 1.8 vCPU-hours."]}}